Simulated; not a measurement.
{"formula": "NiIr3Zn4", "space_group": "I4/mmm", "property": "Bader charges", "method": {"name": "r²SCAN, with Bader's analysis of the density", "program": "our DFT code", "known_error": "In our tests on over 100 crystals, our DFT code's and VASP's mean charges of an element differed by 0.01 e in the median, and by about 0.3 e at most, in perchlorates, where our DFT code's match a calculation with all the electrons."}, "notes": ["Sites are numbered by element in the order of the structure's list, and are given only where an element's atoms differ by 0.05 e or more.", "A Bader charge is not an oxidation state: in a salt it's usually smaller, and in an alloy it also counts how the atoms share the space.", "Our own script averages the atoms' charges, and gives any maximum of the density on a bond between two like atoms of a non-metal or metalloid to those atoms.", "Electrons between the atoms, as in an electride, count as an atom's unless the density has a maximum there.", "The values leave out spin–orbit coupling."], "values": {"mean_charges_e": {"Ni": 0.0, "Ir": -0.72, "Zn": 0.54}, "charges_of_unlike_sites_e": {"Ir1": -0.82, "Ir2": -0.67}, "mean_basin_volumes_Å3": {"Ni": 11.9, "Ir": 17.8, "Zn": 9.9}}, "structure": {"cell": {"a": 4.207, "c": 11.867}, "sites": [["Ni", "2a", 0, 0, 0], ["Ir", "2b", 0, 0, 0.5], ["Ir", "4e", 0, 0, 0.2503], ["Zn", "8g", 0, 0.5, 0.1225]], "relaxed_in": "r²SCAN", "starting_structure": "a calculated one from the Alexandria database"}, "ground_state": {"method": "r²SCAN", "program": "our DFT code", "energy_above_hull_meV_per_atom": 38, "magnetic_order": "none"}, "run_times": {"this_property": ["Our DFT code, r²SCAN single point with Bader charges (8 atoms, 864 k-points): 27 s on 4 vCPUs (AMD EPYC)."]}}